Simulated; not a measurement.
{"material": "P6/mmm MgB₂(10-11) on R-3m Sb(0001)", "family": "joints between two conductors", "design": {"substrate": "Sb", "film": "MgB2", "fit": 1}, "method": "One abrupt interface between two stoichiometric slabs in vacuum, at 0 K, with the film strained to the substrate. Indices are on the axes of each space group's standard setting. Each crystal was relaxed beforehand in r²SCAN+rVV10 in VASP. The learned potential PET-MAD ranked its faces and endings, and with D3 chose the arrangement, and but for magnetic metals and some other magnets set the film's thinning and inner displacements and each slab's far face, which DFT holds as they are. r²SCAN+rVV10 in our DFT code (PAW, 480 eV, dipole correction) relaxed up to 6 Å on each side of the interface, and the same atoms of each slab alone, for up to three pairs of endings. The values are those of the pair with the highest work of separation less the cost of its two cuts, which is the potential's less what the bare slabs gain in DFT.", "check_against_measurements": {"summary": "The works were compared with published values for 30 pairs. The 6 pairs of solid elements, whose values rest on estimated surface energies, were 0.27 J/m² off (root mean square), but the 24 of a metal on a carbide, nitride or boride, mostly measured as liquid drops and then raised by 28% (the median by which the solid metals' calculated surface energies exceed their liquids' measured surface tensions), were 1.3 J/m² too high on average, and their differences hardly beat predicting none (1.15 against 1.26 J/m²). The work functions of 41 faces, nearly all of elements, were 0.31 eV off, and 0.11 eV too low on average. Works between other compounds, and the distance, are unchecked. About a fifth of the library was added after this comparison: most of its magnets, ordered alloys and semimetals, every crystal of over 24 atoms, and those with Pr, Nd or a noble gas.", "properties": {"work of separation": {"bar": "missed, with an error in a change of 1.18 J/m², against a bar of 0.45 and 1.44 for predicting no change", "least_change_taken_as_resolved": "1.45 J/m²"}, "contact potential": {"bar": "missed, with an error in a change of 0.41 eV, against a bar of 0.30 and 0.82 for predicting no change", "least_change_taken_as_resolved": "0.45 eV"}}}, "warnings": ["Nothing tests how far the two crystals would react in time, or whether this interface could be grown. Other faces, endings or oxygen contents can give very different values."], "caution": "Some of these results are doubtful; see the notes after them.", "substrate": {"formula": "Sb", "space_group": "R-3m", "lattice_lengths_A": [4.33, 4.33, 11.337], "face": "(0001)", "cells_in_the_ending": 1, "outer_planes_before_relaxing": "Sb, Sb at 1.5 Å", "bare_work_function_eV": 4.26}, "film": {"formula": "MgB2", "space_group": "P6/mmm", "lattice_lengths_A": [3.068, 3.068, 3.491], "face": "(10-11)", "cells_in_the_ending": 1, "outer_planes_before_relaxing": "B, Mg at 0.4 Å, B at 0.7 Å, B at 2.1 Å", "on_the_relaxed_bare_face": "each element's outermost atom lies at a depth of 0.0 Å for B and 0.2 Å for Mg", "note": "The lattice lengths are the unstrained crystal's, and the bare levels the strained film's.", "bare_work_function_eV": 3.56}, "fit": "5 cells of MgB₂(10-11) on 4 of Sb(0001), with [4-51-3] along [1-210], in 64.9 Å² and 122 atoms; the film is strained by −1.3% and −2.2% in the plane and +0.6% along its normal", "values": {"work_of_separation_J_per_m2": 0.9, "shortest_distance_across_A": 2.31, "contact_potential_eV": -0.7}, "standard_errors": {}, "definitions": {"work_of_separation_J_per_m2": "The energy to part the interface into two relaxed slabs, with the film still strained.", "shortest_distance_across_A": "The shortest distance between an atom of the substrate and one of the film.", "contact_potential_eV": "The film's work function less the substrate's, on the bare faces that join."}, "search": ["the learned potential PET-MAD, with D3's dispersion, relaxed 32 placings, and has a work of separation of 1.15 J/m² for this one", "Sb ends, before relaxing and in one cell of its face, in Sb, Sb at 1.5 Å", "MgB₂ ends, before relaxing and in one cell of its face, in B, Mg at 0.4 Å, B at 0.7 Å, B at 2.1 Å"], "other_endings": [], "bonding": "shortest distance across 2.31 Å (B–Sb, the film's atom first); contacts within 1.17 times their covalent radii and 0.7 Å of both atoms' shortest: B–Sb 4.6 per nm² at 2.31–2.44 Å, Mg–Sb 4.6 per nm² at 2.87–2.94 Å", "structure": {"cell_A": [[8.659, 0.0, 0.0], [-4.33, 7.499, 0.0], [0.0, 0.0, 40.32]], "symbols": "Sb Sb Sb Sb Sb Sb Sb Sb Sb Sb Sb Sb Sb Sb Sb Sb Sb Sb Sb Sb Sb Sb Sb Sb Sb Sb Sb Sb Sb Sb Sb Sb B Mg B B Mg B B Mg B B Mg B B Mg B B Mg B B Mg B B Mg B B Mg B B Mg B B Mg B B Mg B B Mg B B Mg B B Mg B B Mg B B Mg B B Mg B B Mg B B Mg B B Mg B B Mg B B Mg B B Mg B B Mg B B Mg B B Mg B B Mg B B Mg B B Mg B", "substrate_atoms": 32, "positions_from_the_learned_potential_A": [[0.0, 0.01, 7.15], [2.17, 1.25, 8.65], [0.0, 2.5, 10.97], [2.16, 3.75, 12.46], [2.16, 1.25, 14.72], [-0.0, 2.47, 16.2], [4.29, 7.39, 18.4], [1.96, 0.94, 20.27], [-2.16, 3.75, 7.15], [0.0, 5.0, 8.65], [-2.16, 6.25, 10.97], [-0.0, 7.5, 12.46], [0.0, 5.0, 14.72], [-2.21, 6.3, 16.22], [-2.08, 3.85, 18.36], [0.43, 5.26, 19.98], [4.33, 0.01, 7.15], [6.5, 1.25, 8.65], [4.33, 2.5, 10.97], [6.49, 3.75, 12.46], [6.49, 1.25, 14.72], [4.45, 2.56, 16.26], [4.39, 0.09, 18.35], [6.46, 1.46, 19.84], [2.17, 3.75, 7.15], [4.33, 5.0, 8.65], [2.17, 6.25, 10.97], [4.33, 7.5, 12.46], [4.33, 5.0, 14.72], [2.09, 6.22, 16.35], [2.11, 3.57, 18.41], [4.28, 4.81, 19.78], [-1.32, 7.15, 33.17], [2.68, 2.09, 33.04], [-2.86, 7.5, 32.8], [-3.39, 6.57, 31.25], [3.21, 0.01, 30.81], [2.87, 2.42, 30.56], [2.34, 1.5, 29.13], [-3.21, 6.89, 28.76], [3.38, 0.29, 28.43], [-1.48, 6.87, 27.01], [2.5, 1.77, 26.69], [-3.05, 7.15, 26.31], [4.23, 1.75, 24.92], [-1.32, 7.14, 24.62], [2.68, 2.07, 24.28], [2.15, 1.16, 22.92], [4.4, 2.04, 22.44], [3.17, 0.04, 22.21], [0.41, 1.15, 33.17], [0.08, 3.59, 33.04], [7.53, 1.5, 32.8], [7.0, 0.57, 31.25], [0.61, 1.51, 30.81], [0.27, 3.92, 30.56], [-0.25, 3.0, 29.13], [7.18, 0.89, 28.76], [0.78, 1.79, 28.43], [0.25, 0.87, 27.01], [-0.1, 3.27, 26.68], [7.34, 1.15, 26.31], [1.62, 3.26, 24.91], [0.4, 1.15, 24.61], [0.06, 3.55, 24.2], [-0.44, 2.62, 22.71], [1.79, 3.55, 22.45], [0.67, 1.5, 22.19], [6.47, 2.65, 33.17], [-2.52, 5.09, 33.04], [4.93, 3.0, 32.8], [4.4, 2.07, 31.25], [6.67, 3.01, 30.81], [-2.33, 5.42, 30.56], [5.81, 4.5, 29.13], [4.59, 2.39, 28.76], [-1.82, 3.29, 28.43], [6.31, 2.37, 27.01], [-2.7, 4.76, 26.68], [4.75, 2.66, 26.32], [-0.98, 4.73, 24.91], [6.46, 2.63, 24.61], [-2.54, 5.02, 24.22], [5.6, 4.11, 22.72], [-0.85, 5.05, 22.49], [6.69, 2.98, 22.22], [1.27, 5.65, 33.17], [5.28, 0.59, 33.04], [-0.26, 6.0, 32.8], [-0.79, 5.07, 31.25], [1.48, 6.01, 30.81], [5.47, 0.92, 30.56], [4.94, 0.0, 29.13], [-0.61, 5.39, 28.76], [1.64, 6.29, 28.43], [1.11, 5.37, 27.01], [5.09, 0.26, 26.68], [-0.45, 5.65, 26.32], [6.8, 0.22, 24.9], [1.26, 5.65, 24.57], [5.25, 0.55, 24.2], [0.38, 7.15, 22.7], [7.01, 0.53, 22.5], [1.46, 6.02, 22.1], [3.87, 4.15, 33.17], [3.54, 6.59, 33.04], [2.34, 4.5, 32.8], [1.81, 3.57, 31.25], [4.08, 4.51, 30.81], [3.74, 6.92, 30.56], [3.21, 6.0, 29.13], [1.99, 3.89, 28.76], [4.24, 4.79, 28.43], [3.71, 3.87, 27.01], [3.36, 6.26, 26.68], [2.15, 4.17, 26.32], [-3.59, 6.22, 24.9], [3.87, 4.15, 24.58], [3.51, 6.52, 24.2], [2.98, 5.64, 22.7], [-3.4, 6.54, 22.5], [4.1, 4.53, 22.07]], "relaxed_positions_A": [[0.0, 0.01, 7.15], [2.17, 1.25, 8.65], [0.0, 2.5, 10.97], [2.16, 3.75, 12.46], [2.16, 1.25, 14.72], [-0.02, 2.49, 16.21], [4.31, 7.4, 18.34], [1.9, 0.88, 20.4], [-2.16, 3.75, 7.15], [0.0, 5.0, 8.65], [-2.16, 6.25, 10.97], [0.0, 7.5, 12.46], [0.0, 5.0, 14.72], [-2.21, 6.25, 16.2], [-2.14, 3.75, 18.43], [0.09, 5.1, 19.85], [4.33, 0.01, 7.15], [6.5, 1.25, 8.65], [4.33, 2.5, 10.97], [6.49, 3.75, 12.46], [6.49, 1.25, 14.72], [4.32, 2.53, 16.22], [4.3, 0.04, 18.33], [6.43, 1.23, 19.79], [2.17, 3.75, 7.15], [4.33, 5.0, 8.65], [2.17, 6.25, 10.97], [4.33, 7.5, 12.46], [4.33, 5.0, 14.72], [2.1, 6.26, 16.34], [2.07, 3.45, 18.56], [4.22, 4.83, 19.86], [-1.3, 7.25, 33.38], [2.71, 2.19, 33.25], [-2.83, 7.59, 33.01], [-3.36, 6.67, 31.45], [3.24, 0.11, 31.01], [2.9, 2.51, 30.76], [2.37, 1.6, 29.33], [-3.18, 6.99, 28.96], [3.41, 0.39, 28.63], [-1.45, 6.97, 27.22], [2.53, 1.87, 26.85], [-3.02, 7.26, 26.47], [4.27, 1.87, 25.07], [-1.28, 7.27, 24.75], [2.72, 2.21, 24.4], [2.2, 1.32, 23.0], [4.47, 2.19, 22.57], [3.23, 0.18, 22.33], [0.44, 1.25, 33.38], [0.11, 3.69, 33.25], [7.56, 1.6, 33.01], [7.03, 0.67, 31.45], [0.64, 1.61, 31.01], [0.3, 4.01, 30.76], [-0.22, 3.1, 29.33], [7.21, 0.99, 28.96], [0.81, 1.89, 28.63], [0.28, 0.97, 27.22], [-0.07, 3.37, 26.85], [7.38, 1.26, 26.48], [1.66, 3.38, 25.06], [0.45, 1.27, 24.74], [0.1, 3.68, 24.37], [-0.38, 2.77, 22.83], [1.83, 3.71, 22.55], [0.72, 1.64, 22.3], [6.5, 2.75, 33.38], [-2.49, 5.19, 33.25], [4.96, 3.09, 33.01], [4.43, 2.17, 31.45], [6.7, 3.11, 31.01], [-2.3, 5.51, 30.76], [5.84, 4.6, 29.33], [4.62, 2.49, 28.96], [-1.79, 3.39, 28.63], [6.34, 2.47, 27.22], [-2.67, 4.86, 26.85], [4.79, 2.76, 26.48], [-0.94, 4.85, 25.06], [6.5, 2.75, 24.78], [-2.49, 5.15, 24.37], [5.65, 4.27, 22.82], [-0.76, 5.23, 22.58], [6.78, 3.2, 22.43], [1.3, 5.75, 33.38], [5.31, 0.69, 33.25], [-0.23, 6.09, 33.01], [-0.76, 5.17, 31.45], [1.51, 6.11, 31.01], [5.5, 1.01, 30.76], [4.97, 0.1, 29.33], [-0.58, 5.49, 28.96], [1.67, 6.38, 28.63], [1.14, 5.47, 27.22], [5.13, 0.36, 26.85], [-0.42, 5.76, 26.48], [6.85, 0.35, 25.05], [1.3, 5.75, 24.76], [5.3, 0.67, 24.36], [0.43, 7.29, 22.82], [7.08, 0.71, 22.56], [1.54, 6.2, 22.38], [3.9, 4.25, 33.38], [3.57, 6.69, 33.25], [2.37, 4.59, 33.01], [1.83, 3.67, 31.45], [4.11, 4.61, 31.01], [3.77, 7.01, 30.76], [3.24, 6.1, 29.33], [2.02, 3.99, 28.96], [4.27, 4.88, 28.63], [3.74, 3.97, 27.22], [3.39, 6.36, 26.85], [2.18, 4.27, 26.48], [-3.55, 6.35, 25.04], [3.91, 4.26, 24.73], [3.55, 6.66, 24.36], [3.04, 5.77, 22.8], [-3.35, 6.68, 22.62], [4.16, 4.68, 22.16]], "largest_force_eV_per_A": 0.033}, "notes_on_the_results": {"warnings": ["Sb has few states at its Fermi level, which its faces, strain or doping can therefore move, and it's calculated without spin–orbit coupling."]}, "run_times": ["structure search with the learned potential PET-MAD and D3 (122 atoms): 216 s on 16 vCPUs (AMD EPYC).", "r²SCAN+rVV10 relaxation of a slab in our DFT code, 3 runs (32 to 122 atoms): 45 to 291 s each on 16 vCPUs (AMD EPYC, Intel Xeon).", "r²SCAN+rVV10 single point of a slab in our DFT code, 3 runs (32 to 122 atoms): 84 to 447 s each on 16 vCPUs (AMD EPYC, Intel Xeon)."]}